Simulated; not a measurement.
{"formula": "YMgCuP2", "space_group": "P3m1", "property": "surface energy and band edges", "of": {"face": "(0 0 0 1)", "terminations": ["Cu, with P at 0.62 Å beneath it as cut", "Mg, with P at 0.96 Å beneath it as cut"]}, "method": {"name": "r²SCAN on a slab", "program": "dft"}, "notes": ["The slab's two sides differ, so its energy and stress are their means, and any pair of numbers is in the order of the terminations.", "The slab is bare and stoichiometric. A learned potential (PET-OMat) chose its cut."], "caution": "Some of these results are doubtful; see the notes after them.", "values": {"mean_surface_energy_J_per_m2": null, "ionisation_energy_eV": null, "electron_affinity_eV": null}, "structure": {"cell": {"a": 4.022, "c": 6.752}, "sites": [["Y", "1a", 0, 0, 0], ["Mg", "1b", "1/3", "2/3", 0.3996], ["Cu", "1c", "2/3", "1/3", 0.6759], ["P", "1b", "1/3", "2/3", 0.767], ["P", "1c", "2/3", "1/3", 0.2575]], "relaxed_in": "r²SCAN", "starting_structure": "a calculated one, made by putting other elements into a structure from the Materials Project or the Crystallography Open Database and relaxing it with the learned potential PET-OMat", "slab": {"atoms": 15, "thickness_A": 20.3, "surface_cell": {"a": 4.02, "b": 4.02, "gamma": 120.0}}}, "ground_state": {"method": "r²SCAN", "program": "dft", "energy_above_hull_meV_per_atom": 0, "magnetic_order": "none"}, "notes_on_the_results": {"notes": ["As cut, the slab seems to have an electric field inside, from a polar cut or from charge that passes between its sides, and it wasn't relaxed. Another termination of this face needn't have one. Such a field tilts a slab's levels, and makes its energy depend on its thickness. So its figures are unreliable, and none is given as a value.", "The cut breaks 7.1 Cu–P (2.83 Å) and 7.1 Mg–P (2.48 Å) bonds per nm², besides 21.4 Mg–Cu (2.98 Å) contacts, for the two new faces together.", "The remaining notes are on the crystal's structure and ground state.", "In r²SCAN, a gap as narrow as this crystal's is often half the real one, or less."], "on_the_method": {"known_error": "None applies, since it gives no value."}}, "run_times": {"this_property": ["The learned potential PET-OMat, first guess at the structure, which DFT may not use (5 atoms): 9 s on 4 vCPUs (AMD EPYC).", "The learned potential PET-OMat, screening and relaxations of candidate slabs, 5 runs (at most 128 atoms): from 29 s (1 face) to 3.3 min (12 faces) on 16 vCPUs, summing to 6.8 min.", "r²SCAN single point, 14 runs: from 10 s (15 atoms, 196 k-points, cell with vacuum) to 5.0 min (100 atoms, 28 k-points, cell with vacuum) on 16 vCPUs (AMD EPYC), summing to 18 min.", "r²SCAN single point, 11 runs: from 7 s (5 atoms, 245 k-points) to 99 s (5 atoms, 2,058 k-points) on 4 vCPUs (AMD EPYC), summing to 6.2 min.", "r²SCAN relaxation in a fixed cell, 2 runs (18 k-points, cell with vacuum): 20 s (30 atoms, 4 steps) and 49 s (45 atoms, 5 steps) on 16 vCPUs (AMD EPYC).", "r²SCAN single point with band energies (45 atoms, 21 k-points, bands at 21 k-points, cell with vacuum): 60 s on 16 vCPUs (AMD EPYC).", "r²SCAN single point with band energies, 2 runs (5 atoms, bands at 1 k-point): 6 s (243 k-points) and 7 s (196 k-points) on 4 vCPUs (AMD EPYC).", "HSE06 single point with band energies (5 atoms, 196 k-points, bands at 2 k-points): 18 s on 16 vCPUs (AMD EPYC).", "HSE06 single point (30 atoms, 8 k-points, cell with vacuum): 86 s on 16 vCPUs (AMD EPYC).", "Together these used 8.0 vCPU-hours.", "These runs were for 6 cuts of its faces together."]}}